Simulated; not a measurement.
{"formula": "K2Y4Sn2S11", "space_group": "P4/ncc", "property": "electric field gradients and quadrupole couplings", "method": {"name": "r²SCAN+rVV10", "program": "dft", "known_error": "In our tests on 74 crystals, 83 quadrupole couplings of various elements lay typically 10% from the measured ones, and within 25% four times in five, though small ones can be far off."}, "notes": ["The gradients are for atoms at rest. Vzz is the tensor's principal value of largest size. A coupling is the size of eQVzz/h, for the isotope's tabulated quadrupole moment Q (Stone, IAEA, INDC(NDS)-0833, 2021). A site's number counts its element's sites in the structure's order.", "Spin–orbit coupling is left out, which can move the gradients at and beside Sn. In our tests it moved some heavy elements' by next to nothing, and Bi's in Bi₂Se₃ by over half.", "The remaining notes are on the crystal's structure and ground state.", "The gap in r²SCAN+rVV10 is typically 20 to 30% too narrow, by our tests."], "caution": "Some of these results are doubtful; see the notes after them.", "values": {"sites": {"K1": {"Vzz_1e21_V_per_m2": 1.83, "asymmetry": 0.0, "Vzz_axis": "along c", "isotope": "39K", "quadrupole_coupling_size_MHz": 2.67, "highest_NQR_line_MHz": 1.34}, "K2": {"Vzz_1e21_V_per_m2": 1.15, "asymmetry": 0.0, "Vzz_axis": "along c", "isotope": "39K", "quadrupole_coupling_size_MHz": 1.67, "highest_NQR_line_MHz": 0.835}, "Y": {"Vzz_1e21_V_per_m2": -2.71, "asymmetry": 0.7}, "Sn": {"Vzz_1e21_V_per_m2": 7.39, "asymmetry": 0.62}, "S1": {"Vzz_1e21_V_per_m2": -2.49, "asymmetry": 0.0, "isotope": "33S", "quadrupole_coupling_size_MHz": 4.18, "highest_NQR_line_MHz": 2.09}, "S2": {"Vzz_1e21_V_per_m2": -14.4, "asymmetry": 0.52, "isotope": "33S", "quadrupole_coupling_size_MHz": 24.2, "highest_NQR_line_MHz": 12.6}, "S3": {"Vzz_1e21_V_per_m2": -0.58, "asymmetry": 1.0, "isotope": "33S", "quadrupole_coupling_size_MHz": 0.965, "highest_NQR_line_MHz": 0.557}, "S4": {"Vzz_1e21_V_per_m2": 14.9, "asymmetry": 0.05, "isotope": "33S", "quadrupole_coupling_size_MHz": 25.0, "highest_NQR_line_MHz": 12.5}}}, "structure": {"origin_choice": 2, "cell": {"a": 8.599, "c": 28.007}, "sites": [["K", "4c", 0.25, 0.25, 0.1261], ["K", "4c", 0.25, 0.25, 0.3038], ["Y", "16g", 0.0514, 0.644, 0.0549], ["Sn", "8e", 0.75, 0.25, 0.1907], ["S", "4c", 0.25, 0.25, 0.4413], ["S", "8f", 0.1015, 0.8985, 0.25], ["S", "16g", 0.0573, 0.6461, 0.9547], ["S", "16g", 0.0727, 0.5878, 0.1487]], "relaxed_in": "r²SCAN+rVV10", "starting_structure": "a calculated one from the Materials Project"}, "ground_state": {"method": "r²SCAN+rVV10", "program": "dft", "energy_above_hull_meV_per_atom": 21, "magnetic_order": "none"}, "notes_on_the_results": {"notes": ["Where the asymmetry is near 1, Vzz's sign and axis say little."]}, "run_times": {"this_property": ["r²SCAN+rVV10 single point with electric field gradients (76 atoms, 18 k-points): 67 s on 16 vCPUs (Intel Xeon)."]}}